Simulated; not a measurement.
{"formula": "CaMgSe2", "space_group": "R-3m", "property": "point defect", "of": {"defect": "Br on Se's site"}, "method": {"name": "HSE06 supercell at one k-point, with the atoms held where r²SCAN left them after a search in PBEsol, and corrected for its size", "program": "VASP 6.6.1, with our DFT code for the band gap and the permittivities, and pydefect 0.10.1 for the correction"}, "notes": ["Charges from +1 to −1 were calculated, in a supercell of 48 atoms whose images lie 10.7 Å apart. There, at one mean-value k-point, away from Γ, VASP relaxed ten defect structures with PBEsol, and then, with r²SCAN, the best at each charge that the defect held. A relaxation stops, often at its first step in the second functional, once it is predicted to gain under 4 meV more in the first or 8 meV in the second, and that gain is counted. One that runs out of steps may have up to 50 meV left. The size correction (after Kumagai and Oba) uses a static permittivity of 13.6 to 13.7 by axis.", "Only the nearest neighbours are listed, so longer bonds may be left out.", "The remaining notes are on the crystal's structure and ground state.", "The gap in r²SCAN is typically 20 to 30% too narrow, by our tests."], "caution": "Some of these results are doubtful; see the notes after them.", "structure": {"cell": {"a": 4.034, "c": 19.771}, "sites": [["Ca", "3a", 0, 0, 0], ["Mg", "3b", 0, 0, 0.5], ["Se", "6c", 0, 0, 0.2433]], "relaxed_in": "r²SCAN", "starting_structure": "a calculated one from the Alexandria database"}, "values": {"host_band_gap_eV": 3.37, "stable_charges": [1, 0], "transition_levels": [{"charges": "+1/0", "above_valence_band_eV": 3.33, "below_conduction_band_eV": 0.03, "kind": "shallow donor"}]}, "ground_state": {"method": "r²SCAN", "program": "our DFT code", "energy_above_hull_meV_per_atom": 27, "magnetic_order": "none"}, "notes_on_the_results": {"notes": ["VASP then ran HSE06 on two of the defect's structures and on the perfect cell, with the atoms held. Those are the states that were stable in r²SCAN or might become so, and the hybrid hasn't tested any other charge. The valence-band top is the perfect cell's highest level, moved by r²SCAN's step from its k-point to the true top, and the gap of 3.4 eV is HSE06's by our DFT code.", "As the Fermi level rises through the gap, the defect's charge goes from +1 to 0. (+1/0) is shallow: no deeper state of its electron was found, and a hydrogen-like model with a calculated band mass of 0.44 free-electron masses binds it by roughly 0.032 eV. No negative state was found to be stable in the gap.", "Counting from the valence-band top, the study from r²SCAN's energies, in the same gap, has (+1/0) shallow, about 0.032 eV from the conduction-band bottom by a hydrogen-like model.", "At a charge of +1, it has 3 Ca at 3.00 Å and 3 Mg at 3.02 Å, where Se had 3 Mg at 2.78 Å and 3 Ca at 2.93 Å.", "In HSE06 some of the charge is in a band at a charge of 0, so that state is left out.", "At a charge of −1 the extra electrons spread widely from each of the search's usual starting structures that settled in PBEsol, whose conduction band lies too low. So four distorted starting structures were relaxed again at a k-point where that band lies 0.19 eV higher. None gave a settled structure with those electrons localised in the gap. A DX centre isn't ruled out.", "These further numbers aren't settled. A state at a charge of 0 isn't counted, since some of the charge is in a band. If it is counted, then by HSE06's own states, at +1 and 0, (+1/0) lies 0.17 eV inside the conduction band. The energy of so spread an electron depends on the cell. At its one k-point, the perfect crystal's lowest empty level lies 0.44 eV above the conduction-band bottom, and the electron gains up to 0.12 eV by exchange with itself.", "A shallow level's depth isn't the hybrid's own, since the model takes its mass and permittivity from the study in r²SCAN. HSE06 often makes so wide a gap too narrow, by a few tenths of an eV or, in the widest, by over 2 eV, so levels may lie further from one edge or both than is given, and one just inside the true gap may be missed."], "on_the_method": {"known_error": "Twenty donors' levels were 0.13 eV from measured ones on average, but the eight deeper than 0.1 eV were 0.3 off and the worst 1.2."}}, "run_times": {"this_property": ["Our DFT code, r²SCAN single point (4 atoms, 108 k-points): 3 s on 4 vCPUs (Intel Xeon).", "Our DFT code, HSE06 single point (4 atoms, 108 k-points): 6 s on 16 vCPUs (Intel Xeon).", "Our DFT code, r²SCAN single point with band energies (4 atoms, 196 k-points, bands at 4 k-points): 4 s on 4 vCPUs (Intel Xeon).", "Our DFT code, r²SCAN DFPT Γ-point phonons, permittivity and Born charges with their ground state (4 atoms, 108 k-points, further k-points of its own for the field's response): 26 s on 4 vCPUs (AMD EPYC).", "pydefect, finite-size charge corrections, 10 runs: 2 to 3 s each on 4 vCPUs (AMD EPYC), summing to 25 s.", "Its runs, timed or not, include those on the perfect crystal, and the semilocal search for the defect's structures."]}}